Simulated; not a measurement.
{"formula": "HfNi2Zn3", "space_group": "P6/mmm", "property": "Bader charges", "method": {"name": "r²SCAN, with Bader's analysis of the density", "program": "our DFT code", "known_error": "In our tests on over 100 crystals, our DFT code's and VASP's mean charges of an element differed by 0.01 e in the median, and by about 0.3 e at most, in perchlorates, where our DFT code's match a calculation with all the electrons."}, "notes": ["A Bader charge is not an oxidation state: in a salt it's usually smaller, and in an alloy it also counts how the atoms share the space.", "Our own script averages the atoms' charges, and gives any maximum of the density on a bond between two like atoms of a non-metal or metalloid to those atoms.", "Electrons between the atoms, as in an electride, count as an atom's unless the density has a maximum there.", "The values leave out spin–orbit coupling."], "structure": {"cell": {"a": 4.85, "c": 4.067}, "sites": [["Hf", "1a", 0, 0, 0], ["Ni", "2c", "1/3", "2/3", 0], ["Zn", "3g", 0.5, 0, 0.5]], "relaxed_in": "r²SCAN", "starting_structure": "a calculated one from the Alexandria database"}, "values": {"mean_charges_e": {"Hf": 1.61, "Ni": -0.65, "Zn": -0.1}, "mean_basin_volumes_Å3": {"Hf": 15.4, "Ni": 13.8, "Zn": 13.3}}, "ground_state": {"method": "r²SCAN", "program": "our DFT code", "energy_above_hull_meV_per_atom": 13, "magnetic_order": "none"}, "run_times": {"this_property": ["Our DFT code, r²SCAN single point with Bader charges (6 atoms, 1,200 k-points): 18 s on 4 vCPUs (AMD EPYC)."]}}